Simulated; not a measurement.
{"material": "amorphous SiO₂/largely crystalline HfO₂ with an oxide layer of 75% Po and 25% Dy", "family": "dipole layers between amorphous silica and largely crystalline hafnia", "design": {"dopant": "Dy", "codopant": "Po", "share": 75}, "added_cations_1e14_per_cm2": {"Dy": 1.81, "Po": 5.44}, "method": "Learned potentials made this structure. NEP89 quenched the two films, and PET-MAD relaxed them, and then, with every mass set to 25 u, melted the middle of the stack at 5000 K, held it at 3200 K for 4.5 ps, cooled it to 1400 K in 9 ps and then to 100 K, and relaxed it. r²SCAN in our DFT code at 500 eV (PAW, Γ point, dipole correction) then relaxed it for up to 12 steps, towards 0.12 eV/Å. Atoms tagged 0 stayed where the potentials put them, and those tagged 2 moved as one body. The undoped stacks' and crystalline oxides' values were calculated beforehand in our DFT code, with the same PAW files. A threshold shift is the vacuum step of a blank, which is the same stack with a layer of HfO₂, less this stack's. The learned potential is poor for open 4f shells, so it melted Y in place of Dy, and only the DFT relaxation tells the two apart. There Dy is trivalent, with its 4f electrons held in the core, so their levels are left out of the gap.", "check_against_measurements": "This method missed its check: for six elements, differences between mean shifts were 0.32 V off, where 0.25 was allowed and predicting no change gives 0.44. That supports a large change's direction, and not its size. The other quantities are unchecked. Measured with Dy alone, in other stacks: about −0.25 V from a 1 nm cap, of which an unknown share reached the interface (Van Elshocht et al., Journal of Vacuum Science and Technology B 27, 209, 2009). No measured shift was compared for Po.", "limits": "There is no silicon channel, gate metal or fixed charge, and the layer was put at the interface by hand. The potentials have no explicit long-range electrostatics. PET-MAD's energies favour large dipoles more than r²SCAN's do, so it probably exaggerates differences between layers. The slab's free faces can set its gap. The melt's height is fixed by an assumed volume for each oxide, which the added thickness mostly repeats.", "note": "This is one small glass. Its step scatters from glass to glass by 0.6 to 1.2 V, depending on the layer, so only the mean of many is a prediction. A state's shares are as our DFT code divides it among the atoms, and another division would give other shares.", "caution": "Some of these results are doubtful; see the notes after them.", "zero_of_the_shifts": "The blank only adds HfO₂ to HfO₂, which should shift nothing, yet its vacuum step lies 0.26 ± 0.05 V from that of the stack with no layer, for an unknown cause. So the zero of these shifts is unsure by about that much, and those from the blank were mostly more negative than the measured ones.", "threshold_shift_of_all_cells_V": {"mean": -0.756, "standard_error": 0.068, "cells": 127, "mean_from_the_stack_with_no_layer": -0.495}, "r2SCAN": {"vacuum_step_hafnia_less_silica_eV": -0.754, "slab_gap_eV": 3.226, "highest_filled_state_shares": {"O": 0.91, "Si": 0.0, "Hf": 0.04, "Po": 0.05, "Dy": 0.0}, "lowest_empty_state_shares": {"O": 0.47, "Si": 0.02, "Hf": 0.01, "Po": 0.5, "Dy": 0.01}, "threshold_shift_V": -1.068, "largest_force_left_eV_per_angstrom": 0.555, "dopants": {"Dy": {"effective_coordination_number": 5.1, "oxygen_bond_angstrom": 2.301, "share_of_its_oxygens_on_Si": 0.67, "share_of_its_oxygens_on_Hf": 0.17}, "Po": {"effective_coordination_number": 3.9, "oxygen_bond_angstrom": 2.098, "share_of_its_oxygens_on_Si": 0.46, "share_of_its_oxygens_on_Hf": 0.38}}, "Si_O_Si_bridges": 39, "oxygens_on_one_Si": 18, "O_O_bonds": 0}, "structure_from_the_learned_potentials": {"cell_angstrom": [10.5, 10.5, 29.0], "elements": "O O Si O O O O O O Si Si Si Si O O Si O Si O O O Si Si O O Si O O Si O O O O Si O Si Si O O Si O O O O O O O O Si O O O Si O O O O Si Si Si Si O Si Si O O O O O Si O O Hf O O Hf O Hf Hf O O O Hf Hf O O Hf O Hf O Hf O O O Hf O Hf O O O O O Hf O O O O O O O O O O O O O O O O Hf O O Hf Hf O O O Hf O O Hf Hf O O O Hf O O Hf Hf O Hf Hf Hf Po O Dy O O Po Po O Po Dy O O O O O Po O O O O O Po O", "tags": "11001001010010001110111011101010100111100110100101100101011000010011101021212121212121112222221211111221222211121111211111121122221122221221212211111111111111111111111", "positions_angstrom": [[9.521, 2.72, 12.67], [4.215, 8.6, 9.669], [0.344, 5.976, 6.013], [9.718, 9.804, 5.202], [3.591, 4.68, 9.889], [4.152, 6.838, 7.7], [7.251, 0.693, 5.086], [9.471, 4.68, 10.826], [0.529, 8.757, 7.32], [6.646, 9.959, 11.213], [0.458, 9.596, 8.692], [3.5, 6.407, 6.273], [6.474, 4.298, 14.078], [6.832, 5.11, 6.563], [0.654, 3.058, 7.745], [5.507, 4.121, 6.431], [6.758, 10.3, 9.6], [9.212, 8.628, 10.992], [7.918, 5.744, 8.878], [6.113, 8.684, 7.706], [2.808, 2.323, 9.052], [4.187, 3.311, 9.228], [8.195, 5.659, 10.448], [4.323, 5.068, 5.816], [0.02, 8.61, 11.899], [2.982, 9.054, 10.596], [3.443, 0.19, 16.132], [5.189, 3.599, 7.94], [1.16, 2.082, 8.903], [5.562, 2.706, 5.559], [6.852, 4.932, 11.005], [8.28, 10.356, 7.289], [6.202, 0.708, 12.17], [6.818, 10.139, 7.972], [4.544, 0.043, 5.17], [1.472, 2.189, 14.899], [3.989, 3.817, 16.094], [5.86, 8.623, 11.611], [9.626, 9.117, 9.5], [5.759, 1.071, 5.723], [3.595, 9.379, 7.32], [3.324, 2.773, 12.229], [5.302, 2.755, 10.299], [9.48, 6.137, 6.943], [6.801, 5.824, 13.743], [8.721, 3.647, 7.293], [3.735, 7.748, 5.311], [1.706, 9.226, 9.645], [0.486, 8.895, 5.686], [0.267, 2.426, 10.26], [8.505, 7.147, 10.996], [1.92, 6.02, 6.491], [4.563, 8.34, 8.124], [7.94, 2.574, 10.656], [1.916, 9.595, 5.241], [6.299, 3.218, 12.79], [0.292, 7.362, 5.117], [2.916, 9.22, 15.734], [6.549, 3.322, 11.153], [8.717, 0.44, 5.818], [3.476, 9.358, 5.692], [0.119, 4.393, 5.534], [10.071, 3.192, 6.528], [9.471, 3.035, 11.078], [9.642, 1.796, 5.816], [0.574, 0.648, 8.316], [6.813, 7.414, 16.63], [3.192, 10.488, 11.368], [0.436, 1.606, 16.034], [8.234, 5.179, 7.43], [8.233, 9.74, 11.664], [5.866, 0.78, 7.319], [6.789, 5.783, 22.387], [5.237, 4.056, 15.076], [5.04, 6.897, 22.096], [1.36, 9.443, 19.829], [6.788, 4.41, 23.86], [3.344, 6.596, 18.023], [1.542, 3.12, 23.488], [1.725, 1.116, 13.71], [3.291, 4.411, 23.858], [5.459, 0.466, 18.25], [8.54, 8.37, 23.483], [10.322, 10.157, 16.697], [1.543, 9.625, 21.901], [6.319, 9.21, 14.325], [8.512, 4.209, 19.698], [9.786, 5.349, 15.908], [3.289, 5.783, 22.385], [3.289, 9.66, 23.859], [10.29, 0.537, 22.383], [10.29, 4.413, 23.86], [3.29, 1.97, 23.914], [6.79, 7.22, 23.912], [1.505, 4.057, 19.74], [1.541, 4.374, 21.904], [6.616, 6.778, 18.523], [6.697, 5.52, 20.302], [4.742, 7.865, 18.926], [6.715, 3.09, 19.374], [7.111, 8.448, 19.508], [8.538, 4.375, 21.905], [8.54, 3.119, 23.487], [8.481, 0.497, 18.006], [10.29, 1.972, 23.912], [3.289, 7.219, 23.91], [5.04, 1.648, 22.097], [10.29, 7.222, 23.911], [8.831, 10.088, 15.225], [6.825, 1.396, 15.739], [1.282, 10.488, 18.124], [8.538, 9.624, 21.899], [5.14, 5.424, 18.215], [10.343, 0.303, 20.319], [0.878, 5.223, 18.074], [1.742, 7.682, 18.806], [8.539, 6.899, 22.096], [1.081, 6.016, 13.169], [8.495, 5.872, 18.483], [5.311, 9.632, 19.76], [3.359, 2.892, 19.867], [3.199, 5.488, 20.038], [7.024, 1.847, 17.686], [6.79, 0.534, 22.387], [1.693, 2.918, 17.922], [10.212, 3.171, 19.716], [10.289, 9.663, 23.853], [1.541, 8.37, 23.484], [5.04, 9.621, 21.902], [1.541, 1.651, 22.096], [8.674, 9.776, 19.72], [10.284, 6.905, 18.736], [5.041, 4.372, 21.902], [6.791, 1.97, 23.913], [6.79, 9.661, 23.858], [5.04, 8.367, 23.486], [4.167, 5.624, 12.749], [8.54, 1.65, 22.096], [3.29, 0.534, 22.388], [10.47, 3.683, 16.988], [1.54, 6.9, 22.095], [4.98, 4.157, 19.767], [10.289, 5.785, 22.388], [5.041, 3.119, 23.485], [9.562, 4.824, 13.992], [9.536, 8.651, 17.79], [7.762, 1.281, 13.777], [6.924, 0.306, 20.35], [10.138, 8.288, 20.192], [1.384, 8.015, 13.293], [3.752, 0.972, 13.063], [8.633, 3.244, 17.63], [3.205, 1.362, 18.098], [5.331, 7.494, 13.286], [3.412, 8.915, 14.145], [2.748, 7.862, 11.707], [0.616, 3.606, 14.761], [2.953, 2.772, 15.297], [4.62, 2.908, 17.341], [2.733, 4.716, 11.813], [3.432, 7.952, 16.562], [1.25, 9.184, 15.663], [7.894, 3.601, 14.645], [3.219, 5.131, 16.56], [3.307, 10.33, 20.12], [7.008, 9.416, 16.147], [10.321, 5.6, 20.332]]}, "structure_after_r2SCAN": {"cell_angstrom": [10.5, 10.5, 29.0], "elements": "O O Si O O O O O O Si Si Si Si O O Si O Si O O O Si Si O O Si O O Si O O O O Si O Si Si O O Si O O O O O O O O Si O O O Si O O O O Si Si Si Si O Si Si O O O O O Si O O Hf O O Hf O Hf Hf O O O Hf Hf O O Hf O Hf O Hf O O O Hf O Hf O O O O O Hf O O O O O O O O O O O O O O O O Hf O O Hf Hf O O O Hf O O Hf Hf O O O Hf O O Hf Hf O Hf Hf Hf Po O Dy O O Po Po O Po Dy O O O O O Po O O O O O Po O", "tags": "11001001010010001110111011101010100111100110100101100101011000010011101021212121212121112222221211111221222211121111211111121122221122221221212211111111111111111111111", "positions_angstrom": [[9.595, 2.415, 12.519], [4.255, 8.588, 9.66], [0.344, 5.976, 6.013], [9.718, 9.804, 5.202], [3.648, 4.514, 10.023], [4.152, 6.838, 7.7], [7.251, 0.693, 5.086], [9.511, 4.59, 10.908], [0.529, 8.757, 7.32], [6.727, 9.812, 11.17], [0.458, 9.596, 8.692], [3.5, 6.407, 6.273], [6.878, 4.09, 13.957], [6.832, 5.11, 6.563], [0.654, 3.058, 7.745], [5.507, 4.121, 6.431], [6.815, 10.263, 9.593], [9.295, 8.543, 11.019], [8.009, 5.716, 8.9], [6.113, 8.684, 7.706], [2.878, 2.252, 8.973], [4.248, 3.224, 9.237], [8.254, 5.582, 10.473], [4.323, 5.068, 5.816], [0.064, 8.519, 11.965], [3.005, 9.001, 10.571], [4.004, -0.133, 16.071], [5.189, 3.599, 7.94], [1.23, 2.062, 8.854], [5.562, 2.706, 5.559], [6.888, 4.815, 10.913], [8.28, 10.356, 7.289], [6.264, 0.545, 12.138], [6.818, 10.139, 7.972], [4.544, 0.043, 5.17], [1.856, 2.053, 14.713], [4.471, 3.513, 15.99], [5.995, 8.449, 11.538], [9.67, 9.06, 9.523], [5.759, 1.071, 5.723], [3.595, 9.379, 7.32], [3.726, 2.586, 12.357], [5.413, 2.61, 10.23], [9.48, 6.137, 6.943], [7.093, 5.622, 13.605], [8.721, 3.647, 7.293], [3.735, 7.748, 5.311], [1.736, 9.269, 9.63], [0.486, 8.895, 5.686], [0.426, 2.436, 10.238], [8.572, 7.069, 11.019], [1.92, 6.02, 6.491], [4.563, 8.34, 8.124], [8.072, 2.492, 10.422], [1.916, 9.595, 5.241], [6.686, 3.007, 12.664], [0.292, 7.362, 5.117], [3.405, 8.934, 15.628], [6.696, 3.188, 11.021], [8.717, 0.44, 5.818], [3.476, 9.358, 5.692], [0.119, 4.393, 5.534], [10.071, 3.192, 6.528], [9.558, 2.922, 10.99], [9.642, 1.796, 5.816], [0.574, 0.648, 8.316], [7.501, 7.159, 16.476], [3.327, 10.378, 11.392], [0.752, 1.681, 15.889], [8.234, 5.179, 7.43], [8.317, 9.687, 11.655], [5.866, 0.78, 7.319], [7.401, 5.507, 22.278], [5.615, 3.735, 14.875], [5.652, 6.62, 21.987], [1.945, 9.242, 19.708], [7.399, 4.134, 23.75], [3.888, 6.316, 17.892], [2.153, 2.843, 23.378], [2.09, 0.746, 13.778], [3.903, 4.134, 23.749], [6.003, 0.171, 18.151], [9.152, 8.094, 23.374], [10.796, 9.965, 16.641], [2.154, 9.349, 21.792], [6.752, 8.979, 14.207], [8.984, 3.977, 19.598], [10.534, 4.682, 15.838], [3.9, 5.507, 22.276], [3.901, 9.384, 23.75], [10.902, 0.26, 22.274], [10.902, 4.137, 23.751], [3.902, 1.693, 23.805], [7.402, 6.943, 23.803], [2.226, 3.83, 19.67], [2.153, 4.098, 21.794], [7.216, 6.514, 18.337], [7.32, 5.258, 20.167], [5.345, 7.605, 18.741], [7.229, 2.78, 19.368], [7.709, 8.171, 19.35], [9.15, 4.098, 21.796], [9.152, 2.843, 23.378], [9.043, 0.238, 17.869], [10.902, 1.695, 23.802], [3.901, 6.943, 23.801], [5.652, 1.372, 21.988], [10.902, 6.946, 23.802], [9.368, 9.69, 15.144], [7.358, 1.067, 15.659], [1.848, 10.334, 17.988], [9.15, 9.348, 21.79], [5.724, 5.163, 18.104], [10.916, 0.075, 20.186], [1.645, 5.045, 18.042], [2.366, 7.507, 18.704], [9.151, 6.623, 21.987], [1.196, 6.01, 13.278], [9.138, 5.603, 18.361], [5.913, 9.331, 19.649], [3.998, 2.639, 19.778], [3.801, 5.246, 19.95], [7.523, 1.581, 17.602], [7.401, 0.258, 22.278], [2.333, 2.623, 17.886], [10.8, 3.038, 19.335], [10.901, 9.386, 23.744], [2.153, 8.093, 23.374], [5.651, 9.345, 21.793], [2.153, 1.375, 21.987], [9.258, 9.495, 19.626], [10.938, 6.639, 18.709], [5.653, 4.096, 21.792], [7.402, 1.693, 23.804], [7.402, 9.384, 23.749], [5.652, 8.091, 23.377], [4.272, 5.516, 12.822], [9.151, 1.374, 21.987], [3.901, 0.258, 22.278], [10.991, 3.298, 17.261], [2.151, 6.623, 21.986], [5.577, 3.911, 19.687], [10.901, 5.509, 22.278], [5.653, 2.842, 23.376], [10.065, 4.467, 13.952], [10.18, 8.43, 17.75], [8.006, 1.098, 13.578], [7.527, 0.016, 20.225], [10.765, 8.042, 20.137], [1.565, 7.989, 13.255], [4.069, 0.691, 13.053], [8.999, 2.998, 17.596], [3.8, 1.049, 17.969], [5.617, 7.283, 13.26], [3.773, 8.686, 14.011], [2.728, 7.757, 11.584], [1.294, 3.329, 13.83], [3.324, 2.515, 15.281], [5.202, 2.6, 17.168], [2.91, 4.445, 11.989], [3.974, 7.64, 16.383], [1.745, 8.943, 15.638], [8.249, 3.397, 14.568], [3.785, 4.865, 16.455], [3.901, 10.092, 19.957], [7.519, 9.159, 15.994], [10.933, 5.328, 20.247]]}, "notes_on_the_results": {"known_limit": "Where our DFT code holds a lanthanide's 4f shell in the core, it uses pslibrary's PAW files with an added f projector. That projector was set by agreement with VASP, so a repeat in VASP isn't wholly independent. "}, "run_times": ["melt and quench of 2 cells with the learned potential PET-MAD, 64 runs (167 atoms): 2,096 to 4,806 s each on 4 vCPUs (AMD EPYC, Intel Xeon).", "r²SCAN relaxation in our DFT code, 128 runs (167 atoms): 538 to 2,374 s each on 16 vCPUs (AMD EPYC, Intel Xeon).", "HSE06 single point in our DFT code, 4 runs (167 atoms): 766 to 1,958 s each on 16 vCPUs (AMD EPYC, Intel Xeon)."]}